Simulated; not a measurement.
{"formula": "PbPo", "space_group": "Fm-3m", "property": "relaxed structure and formation energy", "method": {"name": "r²SCAN+rVV10", "program": "dft", "known_error": "On compounds with a large volume per atom in our tests, it missed measured formation enthalpies by 0.06 eV per atom and volumes by 1.7% on average."}, "notes": ["A learned potential took the relaxation's first steps, and DFT finished it. No distortion of lower symmetry was looked for, except any that an order of spins or orbitals brings, so the crystal may be unstable against one.", "The values with spin–orbit coupling rest on a further run, with no atom moved. All the others leave it out. In our tests on four compounds of Pb, formation energies lay 0.12 eV per atom below measured enthalpies on average without the coupling, and 0.03 below with it.", "The hull is built from a list of measured and predicted phases of these elements, in the same method. Most of those were relaxed by a learned potential and then loosely by DFT, which in a few left the potential's cell as it was.", "Without spin–orbit coupling, which lowers free atoms of Tl, Pb, Bi and Po, the cohesive energy is too high.", "The density takes Po's mass number as 209.", "Rough estimates, from structures that learned potentials relaxed, put some other structures of this formula higher, and DFT didn't calculate them.", "Nearly all the compounds of Po from which the hull is built are copies of like elements' compounds, so a missing competing phase is likelier than usual.", "Polonium has no stable isotope, so this crystal is radioactive.", "Without spin–orbit coupling, the gap in r²SCAN+rVV10 of a compound of Pb, Bi or Po can be far wider than the real one, as it is in PbTe and Bi₂Te₃.", "With spin–orbit coupling a gap in r²SCAN+rVV10 is usually too narrow, so it needn't be nearer the real one than the gap without."], "caution": "Some of these results are doubtful; see the notes after them.", "structure": {"cell": {"a": 6.618}, "sites": [["Pb", "4a", 0, 0, 0], ["Po", "4b", 0.5, 0.5, 0.5]], "relaxed_in": "r²SCAN+rVV10", "before_relaxation": {"source": "a measured one from the Crystallography Open Database", "space_group": "Fm-3m", "cell": {"a": 6.59}, "sites": [["Pb", "4a", 0, 0, 0], ["Po", "4b", 0.5, 0.5, 0.5]]}}, "values": {"formation_energy_eV_per_atom": -0.334, "energy_above_hull_meV_per_atom": 0, "cohesive_energy_eV_per_atom": 3.11, "band_gap_eV": 0.57, "gap_is_direct": true, "least_direct_gap_eV": 0.57, "density_g_per_cm3": 9.54, "volume_Å3_per_atom": 36.22, "magnetic_order": "none", "formation_energy_with_spin_orbit_eV_per_atom": -0.203, "band_gap_with_spin_orbit_eV": 0.0, "dimensions_of_bonding": 3, "is_polar": false, "nearest_neighbours_Å": {"Pb–Po": 3.31}, "neighbours": {"Pb": "6 Po at 3.31 Å [octahedron]", "Po": "6 Pb at 3.31 Å [octahedron]"}, "lowest_mixture_of_other_formulas": [{"formula": "Pb5Po4", "space_group": "C2/m", "share_of_atoms": 0.818, "formation_energy_eV_per_atom": -0.199, "structure_is_by_analogy": true}, {"formula": "PbPo3", "space_group": "P4/mmm", "share_of_atoms": 0.182, "formation_energy_eV_per_atom": -0.153, "structure_is_by_analogy": true}], "energy_above_that_mixture_meV_per_atom": -143}, "measured": ["Measured at an unlisted temperature: a = 6.590 Å (Witteman et al., Journal of Physical Chemistry 64, 434, 1960; COD 1523087). The relaxed volume is 1.3% larger.", "Measured: density 9.6 g/cm³ (halite).", "Measured: volume 35.77 Å³/atom (diffraction)."], "notes_on_the_results": {"notes": ["With a gap as narrow as this crystal's, r²SCAN+rVV10 can put the wrong valley lowest, as it does in Ge.", "The formation energy is relative to fcc Pb and simple cubic Po.", "The relaxed crystal is itself among the listed phases, and the Materials Project or the COD lists a sample in its space group.", "No moments survive from a start with parallel spins.", "The band gap is direct, at L.", "With spin–orbit coupling it has no gap, as the valence and conduction bands overlap by at least 0.03 eV."]}, "run_times": {"relaxation_and_ground_state": ["r²SCAN+rVV10 single point, 2 runs (2 atoms): 3 s (6×6×6 k-mesh) and 7 s (5×5×5 k-mesh, spin-polarised) on 4 vCPUs.", "r²SCAN+rVV10 relaxation, 2 runs (2 atoms): 15 s (8×8×8 k-mesh, 6 steps) and 21 s (5×5×5 k-mesh, 10 steps) on 4 vCPUs (AMD EPYC).", "r²SCAN+rVV10 single point with band energies, 2 runs (2 atoms, 7×7×7 k-mesh): 3 s (bands at 72 k-points) and 5 s (bands at 15 k-points) on 4 vCPUs.", "r²SCAN+rVV10+SOC single point with band energies, 2 runs (2 atoms, 6×6×6 k-mesh): 12 s (bands at 9 k-points) and 39 s (with a search for the band edges over many further k-points) on 4 vCPUs (Intel Xeon Platinum 8488C).", "Together these used 7.0 vCPU-minutes."]}}